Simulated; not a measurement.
{"formula": "Sr2ZnMoO6", "space_group": "I4/m", "property": "effective masses", "method": {"name": "r²SCAN without spin–orbit coupling or phonons, as the bare bands' conductivity masses, averaged over each edge's carriers at 300 K", "program": "The DFT code and BoltzTraP2 26.3.1", "known_error": "In our tests against HSE06 with spin–orbit coupling, r²SCAN's mean masses were 8% off for the electrons of 12 semiconductors and 13% off for the holes of nine, which were mostly too light."}, "notes": ["A carrier's mass is the harmonic mean over directions.", "The distance to the next band is the least at one k-point, among the states within 0.1 eV of the edge.", "Coordinates of k are in the reciprocal axes of the conventional cell.", "The remaining notes are on the crystal's structure and ground state.", "The gap in r²SCAN is typically 20 to 30% too narrow, by our tests."], "values": {"electron_mass_mₑ": 2.0, "electron_masses_by_direction_mₑ": {"in the ab plane": 2.5, "along c": 1.4}, "electron_density_of_states_mass_mₑ": 3.6, "effective_density_of_conduction_states_at_300_K_per_cm3": 1.7e+20, "conduction_bottom_at": "zone-boundary point k = (0.5, 0.5, 0)", "distance_to_the_next_conduction_band_eV": 0.45, "hole_mass_mₑ": 1.1, "hole_masses_by_direction_mₑ": {"in the ab plane": 0.91, "along c": 1.6}, "hole_density_of_states_mass_mₑ": 6.2, "effective_density_of_valence_states_at_300_K_per_cm3": 3.8e+20, "valence_top_at": "zone-boundary point k = (0.5, 0, 0.5)", "distance_to_the_next_valence_band_eV": 0.0}, "structure": {"cell": {"a": 5.562, "c": 8.019}, "sites": [["Sr", "4d", 0, 0.5, 0.25], ["Zn", "2a", 0, 0, 0], ["Mo", "2b", 0, 0, 0.5], ["O", "4e", 0, 0, 0.2607], ["O", "8h", 0.2188, 0.3021, 0]], "relaxed_in": "r²SCAN", "starting_structure": "a measured one from the Crystallography Open Database"}, "ground_state": {"method": "r²SCAN", "program": "dft", "energy_above_hull_meV_per_atom": 3, "magnetic_order": "none"}, "run_times": {"this_property": ["r²SCAN single point with band energies, 2 runs (10 atoms, 4×4×4 k-mesh): 7 s (bands at 164 k-points) and 11 s (bands at 67 k-points) on 4 vCPUs.", "r²SCAN single point with band energies, 4 runs (10 atoms, 4×4×4 k-mesh): from 4 s (bands at 268 k-points) to 13 s (bands at 290 k-points) on 16 vCPUs, summing to 33 s.", "BoltzTraP2, band interpolation and Boltzmann transport (10 atoms, 6 bands, 749 irreducible k-points): 34 s on 4 vCPUs (Intel Xeon).", "Together these used 12 vCPU-minutes."]}}